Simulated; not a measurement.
{"formula": "AgCd2AlTe4", "space_group": "I-42m", "property": "surface energy and band edges", "of": {"face": "(0 0 1)", "termination": "half a plane of Cd, with 2 Te at 1.66 Å beneath it as cut"}, "method": {"name": "r²SCAN+rVV10 on a slab, with HSE06 for the band edges that are marked so", "program": "dft", "known_error": "In our tests on ten faces, ionisation energies were on average 0.4 eV off in HSE06 and 0.8 in r²SCAN, and up to 1.1 and 1.7 too low (MgO), and seven faces' affinities 0.3 and 0.4 eV off on average, and up to 0.9 and 1.2; the surface energy is untested."}, "notes": ["The cut leaves half of one plane on each side, and a face that ends in a whole plane can have very different values.", "The cut breaks 9.7 Cd–Te (2.82 Å) bonds per nm², for the two new faces together.", "The slab is bare and stoichiometric. A learned potential (PET-OMat) chose its cut and starting positions, from which r²SCAN+rVV10 relaxed it, with its middle held. A reconstruction may have been missed.", "The remaining notes are on the crystal's structure and ground state.", "r²SCAN+rVV10 puts Cu's and Ag's filled d levels too high, so such a compound's gap is typically 0.6 to 1.1 eV too narrow, and can close.", "With spin–orbit coupling a gap in r²SCAN+rVV10 is usually too narrow, so it needn't be nearer the real one than the gap without."], "caution": "Some of these results are doubtful; see the notes after them.", "values": {"surface_energy_J_per_m2": 0.45, "ionisation_energy_eV": 5.3, "electron_affinity_eV": 3.89, "ionisation_energy_hse06_eV": 5.54, "electron_affinity_hse06_eV": 3.72, "gap_at_face_eV": 1.41, "tensile_surface_stress_averaged_over_directions_N_per_m": 0.2, "outer_atoms_move_out_from_slab_middle_A": {"Cd": -1.59}}, "structure": {"cell": {"a": 6.43, "c": 12.526}, "sites": [["Ag", "2a", 0, 0, 0], ["Cd", "4d", 0, 0.5, 0.25], ["Al", "2b", 0, 0, 0.5], ["Te", "8i", 0.2391, 0.2391, 0.3825]], "relaxed_in": "r²SCAN+rVV10", "starting_structure": "a calculated one, made by putting other elements into a structure from the Materials Project or the Crystallography Open Database and relaxing it with the learned potential PET-OMat", "slab": {"atoms": 24, "thickness_A": 18.8, "surface_cell": {"a": 6.43, "b": 6.43, "gamma": 90.0}}}, "ground_state": {"method": "r²SCAN+rVV10", "program": "dft", "energy_above_hull_meV_per_atom": 1, "magnetic_order": "none"}, "notes_on_the_results": {"notes": ["Relaxing moves Cd atoms by up to 1.6 Å, so the values are of a face that has rearranged, and may no longer end as it was cut.", "The values leave out spin–orbit coupling, which takes the crystal's gap from 1.41 to 1.21 eV, and can move both band edges."]}, "run_times": {"this_property": ["The learned potential PET-OMat, first guess at the structure, which DFT may not use (8 atoms): 11 s on 4 vCPUs (Intel Xeon).", "The learned potential PET-OMat, screening and relaxations of candidate slabs, 3 runs (at most 128 atoms): from 47 s (1 face) to 5.7 min (13 faces) on 16 vCPUs, summing to 7.7 min.", "r²SCAN+rVV10 single point, 7 runs (cell with vacuum): from 11 s (24 atoms, 9 k-points) to 79 s (64 atoms, 8 k-points) on 16 vCPUs (AMD EPYC), summing to 3.9 min.", "r²SCAN+rVV10 single point, 6 runs: from 7 s (8 atoms, 4×4×4 k-mesh) to 1.9 min (16 atoms, 16 k-points, cell with vacuum) on 4 vCPUs, summing to 3.3 min.", "r²SCAN+rVV10 relaxation in a fixed cell (24 atoms, 9 k-points, cell with vacuum, 5 steps): 5 s on one H100 GPU.", "r²SCAN+rVV10 relaxation in a fixed cell, 4 runs (cell with vacuum): from 20 s (24 atoms, 9 k-points, 5 steps) to 2.8 min (64 atoms, 6 k-points, 8 steps) on 16 vCPUs (AMD EPYC), summing to 5.3 min.", "r²SCAN+rVV10 relaxation in a fixed cell (16 atoms, 9 k-points, cell with vacuum, 5 steps): 55 s on 4 vCPUs (Intel Xeon Platinum 8488C).", "r²SCAN+rVV10 single point with band energies, 3 runs (cell with vacuum): from 28 s (24 atoms, 16 k-points, bands at 16 k-points) to 2.6 min (64 atoms, 8 k-points, bands at 14 k-points) on 16 vCPUs (AMD EPYC), summing to 4.2 min.", "r²SCAN+rVV10 single point with band energies, 2 runs (8 atoms, bands at 1 k-point): 7 s (32 k-points) and 9 s (75 k-points) on 4 vCPUs (AMD EPYC).", "HSE06 single point with band energies (8 atoms, 75 k-points, bands at 1 k-point): 34 s on 16 vCPUs (AMD EPYC).", "HSE06 single point, 2 runs (4 k-points, cell with vacuum): 3.4 min (16 atoms) and 7.2 min (24 atoms) on 16 vCPUs (AMD EPYC).", "HSE06 single point (48 atoms, 2 k-points, cell with vacuum): 40 min on 32 vCPUs (AMD EPYC).", "Together these used 31 vCPU-hours and 5 s of an H100.", "These runs were for 3 cuts of its faces together."]}}